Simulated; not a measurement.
{"formula": "SrMgB2O5", "space_group": "P2_1/c", "property": "point defect", "of": {"defect": "interstitial H"}, "method": {"name": "r²SCAN supercell at one k-point, searched from several starting structures in PBEsol, corrected for its size, and set against HSE06's band edges", "program": "VASP 6.6.1, with our DFT code for the band edges and the permittivity, and pydefect 0.10.1 for the correction", "known_error": "Hydrogen's levels were 0.07 eV from measured ones on average in eight semiconductors, though in wide gaps it came out deep where a shallow state is also seen; formation energies were 0.5 eV off for Schottky and Frenkel pairs, nearly all in halides, and a like calculation of neutral oxygen vacancies was 0.8 eV off."}, "notes": ["Charges from +1 to −1 were calculated, in a supercell of 144 atoms whose images lie 12.4 Å apart. There, at one mean-value k-point, away from Γ, VASP relaxed ten defect structures with PBEsol, and then, with r²SCAN, the best at each charge that the defect held. A relaxation stops, often at its first step in the second functional, once it is predicted to gain under 4 meV more in the first or 8 meV in the second, and that gain is counted. One that runs out of steps may have up to 50 meV left. The size correction (after Kumagai and Oba) uses a static permittivity of 6.9 to 9.0 by axis.", "Only its likeliest places were calculated, so a lower one may have been missed. Only the nearest neighbours are listed, so longer bonds may be left out. HSE06 often makes so wide a gap too narrow, by a few tenths of an eV or, in the widest, by over 2 eV, so levels may lie further from one edge or both than is given, and one just inside the true gap may be missed. The edges' error also passes into the formation energies of charged states, and of those with a shallow or localised carrier.", "The remaining notes are on the crystal's structure and ground state.", "The gap in r²SCAN is typically 20 to 30% too narrow, by our tests."], "structure": {"cell": {"a": 6.466, "b": 5.333, "c": 12.036, "beta": 102.59}, "sites": [["Sr", "4e", 0.1852, 0.1097, 0.1905], ["Mg", "4e", 0.347, 0.5857, 0.3945], ["B", "4e", 0.183, 0.0904, 0.4325], ["B", "4e", 0.3558, 0.6334, 0.1172], ["O", "4e", 0.1281, 0.1817, 0.8845], ["O", "4e", 0.1514, 0.6226, 0.8699], ["O", "4e", 0.2849, 0.082, 0.5493], ["O", "4e", 0.3774, 0.6036, 0.2303], ["O", "4e", 0.3978, 0.6493, 0.5666]], "relaxed_in": "r²SCAN", "starting_structure": "a calculated one from the Materials Project"}, "values": {"host_band_gap_eV": 6.62, "stable_charges": [1, -1], "transition_levels": [{"charges": "+1/-1", "above_valence_band_eV": 3.72, "below_conduction_band_eV": 2.9}], "formation_energy_with_fermi_level_at_valence_band_top_eV": {"+1": -1.55, "-1": 5.89}, "formation_energy_with_fermi_level_in_mid_gap_eV": 1.76, "growth_for_these_energies": {"favours_the_defect": "most", "chemical_potentials_from_elements_at_0_K_eV": {"H": -0.71}, "in_equilibrium_with": ["H₂ gas at 1000 K and 1 bar"]}}, "ground_state": {"method": "r²SCAN", "program": "our DFT code", "energy_above_hull_meV_per_atom": 0, "magnetic_order": "none"}, "notes_on_the_results": {"notes": ["Aligned by the mean electrostatic potential, HSE06's valence-band top lies 0.85 eV below r²SCAN's, and its conduction-band bottom 0.26 eV above r²SCAN's, whose gap is 5.51 eV with the supercell's settings. Unless it is said below, a deep level stays put while those edges move, so its depth changes by that edge's shift.", "The level (+1/−1) takes more than one electron at once (negative U), and there the charge 0 lies 1.23 eV higher.", "At a charge of +1, it has 1 O at 0.99 Å. At a charge of −1, it has 1 B at 1.27 Å.", "With the Fermi level at the valence-band top, the formation energy is 3.39 eV at a charge of 0. By these runs that charge is never stable.", "H₂ is taken as no richer than at 1000 K and 1 bar, and all else is at 0 K. Steam and hydrogen's other gaseous compounds are counted only as solids at 0 K, so in a crystal that hydrogen reduces easily the true formation energy is higher. With the Fermi level less than 1.55 eV above the valence-band top, or less than 0.74 eV below the conduction-band bottom, its energy is below zero, so it would form until it had pushed the Fermi level back."]}, "run_times": {"this_property": ["Our DFT code, r²SCAN single point (36 atoms, 24 k-points): 11 s on 4 vCPUs (AMD EPYC).", "Our DFT code, HSE06 single point with band energies (36 atoms, 12 k-points, bands at 2 k-points): 89 s on 16 vCPUs (AMD EPYC).", "Our DFT code, r²SCAN single point with band energies (36 atoms, 60 k-points, bands at 4 k-points): 10 s on 16 vCPUs (AMD EPYC).", "Our DFT code, r²SCAN DFPT Γ-point phonons, permittivity and Born charges with their ground state (36 atoms, 24 k-points, further k-points of its own for the field's response): 1.8 min on 16 vCPUs (AMD EPYC).", "pydefect, finite-size charge corrections, 10 runs: 2 to 3 s each on 4 vCPUs (AMD EPYC), summing to 22 s.", "Its runs, timed or not, include those on the perfect crystal, and any on an element, but not those behind its hull of competing phases."]}}